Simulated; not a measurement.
{"formula": "CaNiP2", "space_group": "I-4m2", "property": "Bader charges", "method": {"name": "r²SCAN, with Bader's analysis of the density", "program": "our DFT code", "known_error": "In our tests on over 100 crystals, our DFT code's and VASP's mean charges of an element differed by 0.01 e in the median, and by about 0.3 e at most, in perchlorates, where our DFT code's match a calculation with all the electrons."}, "notes": ["A Bader charge is not an oxidation state: in a salt it's usually smaller, and in an alloy it also counts how the atoms share the space.", "Our own script averages the atoms' charges, and gives any maximum of the density on a bond between two like atoms of a non-metal or metalloid to those atoms.", "Electrons between the atoms, as in an electride, count as an atom's unless the density has a maximum there."], "values": {"mean_charges_e": {"Ca": 1.39, "Ni": -0.04, "P": -0.68}, "mean_basin_volumes_Å3": {"Ca": 12.2, "Ni": 13.3, "P": 21.2}}, "structure": {"cell": {"a": 3.872, "c": 9.058}, "sites": [["Ca", "2a", 0, 0, 0], ["Ni", "2c", 0, 0.5, 0.25], ["P", "4e", 0, 0, 0.3766]], "relaxed_in": "r²SCAN", "starting_structure": "a calculated one from the Alexandria database"}, "ground_state": {"method": "r²SCAN", "program": "our DFT code", "energy_above_hull_meV_per_atom": 94, "magnetic_order": "none"}, "run_times": {"this_property": ["Our DFT code, r²SCAN single point with Bader charges (4 atoms, 3,200 k-points): 51 s on 4 vCPUs (Intel Xeon)."]}}